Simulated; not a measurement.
{"formula": "Rb3GdI4Br2", "space_group": "C2", "property": "magnetic ordering temperature, exchange couplings and magnons", "method": {"name": "r²SCAN+rVV10 fit to collinear orders' energies, with a classical Monte Carlo", "program": "The DFT code and UppASD 6.0.2", "known_error": "Our tests had too few crystals with such spins to give its error."}, "notes": ["These values belong to the calculated collinear order, which may well not be the real one, and another order would have others.", "The couplings are from the energies of collinear orders, with the relaxed crystal held. 12 runs were made, in cells of up to 40 atoms. The k-meshes have 9 to 12 points.", "The values leave out spin–orbit coupling.", "The remaining notes are on the crystal's structure and ground state.", "The gap of a halide in r²SCAN+rVV10 is typically 25 to 35% too narrow, by our tests.", "With spin–orbit coupling a gap in r²SCAN+rVV10 is usually too narrow, so it needn't be nearer the real one than the gap without.", "r²SCAN+rVV10 can choose the wrong magnetic order, or give one to a crystal that really has none."], "caution": "Some of these results are doubtful; see the notes after them.", "values": {"curie_temperature_K": null}, "structure": {"cell": {"a": 8.716, "b": 14.293, "c": 8.347, "beta": 111.93}, "sites": [["Rb", "2a", 0, 0, 0], ["Rb", "2a", 0, 0.3258, 0], ["Rb", "2b", 0, 0.8676, 0.5], ["Gd", "2a", 0, 0.6531, 0], ["I", "4c", 0.1891, 0.6596, 0.7548], ["I", "4c", 0.2322, 0.8021, 0.2366], ["Br", "4c", 0.2211, 0.5143, 0.1998]], "relaxed_in": "r²SCAN+rVV10", "starting_structure": "a calculated one, made by putting other elements into a structure from the Materials Project or the Crystallography Open Database and relaxing it with the learned potential PET-OMat"}, "ground_state": {"method": "r²SCAN+rVV10", "program": "dft", "energy_above_hull_meV_per_atom": 68, "magnetic_order": "ferromagnetic", "kind_of_order_is_decided_in_this_method": false}, "notes_on_the_results": {"notes": ["The fit is too poor for any of the figures below to be given as a value. Such a misfit comes from couplings of more than two spins, from orbitals that are filled differently in different orders, or from longer couplings than could be fitted.", "They are fitted to E = −Σ J e·e over pairs of unit vectors, so a positive J favours parallel spins. There are 3 couplings, out to 8.7 Å, which take in those of longer bonds. Of the couplings, 2 are too small to tell from none, and taken as none. The fit misses the energies by 0.00 meV per spin, where those energies span 0.01 meV per spin. The spins are Gd 7.0 μB, by the orders' net moments.", "No coupling reaches 0.01 meV, so its spins are as good as free, and there are no values.", "The remaining notes are on the crystal's structure and ground state.", "The magnetic order is undecided, since the lowest states are too close to rank with confidence. The spins lie 8.3 Å or more apart and hardly couple, so they would be paramagnetic at all but the lowest temperatures."]}, "run_times": {"this_property": ["r²SCAN+rVV10 single point, 12 runs (spin-polarised): from 15 s (20 atoms, 12 k-points) to 41 s (40 atoms, 9 k-points) on 16 vCPUs (Intel Xeon), summing to 5.1 min."]}}